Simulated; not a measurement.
{"formula": "Cs2PdHg2H4", "space_group": "I4/mmm", "property": "band gap", "method": {"name": "HSE06, without phonons or spin–orbit coupling, but for the values that name the coupling", "program": "dft", "known_error": "In our tests on nine compounds of Pd, Pt or Ir without moments, none an oxide, fluoride or chloride, HSE06 missed the measured gap by 0.3 eV on average, either way."}, "notes": ["HSE06's band edges were sought on its k-mesh, at points where the ground state's bands lie at or near their edges, and where its own levels pointed to a narrower gap. So a place that symmetry doesn't fix is usually taken from those bands, and is only rough.", "The change that spin–orbit coupling makes to the gap is from HSE06 made self-consistent with it.", "Coordinates of k are in the reciprocal axes of the conventional cell."], "structure": {"cell": {"a": 7.125, "c": 8.621}, "sites": [["Cs", "4d", 0, 0.5, 0.25], ["Pd", "2a", 0, 0, 0], ["Hg", "4e", 0, 0, 0.3229], ["H", "8h", 0.1645, 0.1645, 0]], "relaxed_in": "r²SCAN", "starting_structure": "a calculated one from the Alexandria database"}, "values": {"band_gap_eV": 0.8, "gap_type": "indirect", "valence_top_at": "near k = (0.13, 0.03, 0.46)", "conduction_bottom_at": "near k = (0.32, 0.32, 0.5)", "least_direct_gap_eV": 0.86, "least_direct_gap_at": "near k = (0.32, 0.32, 0.5)", "band_gap_with_spin_orbit_eV": 0.68, "least_direct_gap_with_spin_orbit_eV": 0.74}, "ground_state": {"method": "r²SCAN", "program": "dft", "energy_above_hull_meV_per_atom": 54, "band_gap_eV": 0.56, "band_gap_with_spin_orbit_eV": 0.44, "magnetic_order": "none"}, "run_times": {"this_property": ["HSE06 single point with band energies, 2 runs (9 atoms): 16 s (16 k-points, bands at 3 k-points) and 19 s (4×4×4 k-mesh, bands at 4 k-points) on 16 vCPUs (Intel Xeon).", "HSE06 single point (9 atoms, 4×4×4 k-mesh): 6 s on 16 vCPUs (AMD EPYC).", "HSE06+SOC single point with band energies (9 atoms, 16 k-points, bands at 3 k-points): 54 s on 16 vCPUs (Intel Xeon).", "Together these used 25 vCPU-minutes."]}}